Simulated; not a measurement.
{"formula": "Li2NpBr6", "space_group": "P-31m", "property": "refractive index and optical absorption", "method": {"name": "r²SCAN+rVV10 by independent particles, moved to HSE06's gap, without excitons, local fields, phonons or spin–orbit coupling", "program": "dft", "known_error": "We have no test on magnets, and in our tests on 54 other crystals with direct gaps over 1.2 eV, it missed the refractive index measured below the gap by 3% on average."}, "notes": ["Spin–orbit coupling, which is left out, splits a partly filled f shell, and may change the gap and this spectrum markedly.", "The onsets share the error of HSE06's gap. We have no test on such magnets, and in our tests on four magnetic dioxides of actinides HSE06 missed the measured gap by 0.3 eV on average.", "The remaining notes are on the crystal's structure and ground state.", "A partly filled 5f shell has several states in r²SCAN, and a calculation can end in one that is up to 0.1 eV per atom above the lowest, with another gap and another ranking of the magnetic orders.", "The ground state's moments on neptunium are the spins alone, without the orbital moments that spin–orbit coupling brings. The real moments on neptunium, and their order, may be quite different, or they may vanish.", "r²SCAN puts the filled 5f levels of neptunium too high and the empty ones too low, so the real gap may be much wider than r²SCAN's, as it was by 1.5 to 2 eV in our tests of three dioxides.", "With spin–orbit coupling a gap in r²SCAN+rVV10 is usually too narrow, so it needn't be nearer the real one than the gap without.", "r²SCAN+rVV10 can choose the wrong magnetic order, or give one to a crystal that really has none."], "caution": "The crystal's structure or ground state is in some doubt; see the notes after the results.", "structure": {"cell": {"a": 6.791, "c": 6.341}, "sites": [["Li", "2c", "1/3", "2/3", 0], ["Np", "1a", 0, 0, 0], ["Br", "6k", 0.336, 0, 0.2469]], "relaxed_in": "r²SCAN+rVV10", "starting_structure": "a calculated one, made by putting other elements into a structure from the Materials Project or the Crystallography Open Database and relaxing it with the learned potential PET-OMat"}, "values": {"refractive_index_at_long_wavelengths": 1.88, "electronic_permittivity": 3.55, "refractive_index_at_589_nm": 1.93, "refractive_index_at_589_nm_by_polarisation": {"across c": 1.95, "along c": 1.91}, "birefringence_at_long_wavelengths": 0.033, "birefringence_at_589_nm": 0.036, "abbe_number": 23, "onset_of_direct_absorption_at_1_per_μm_eV": 3.15, "onset_above_band_gap_eV": 0.15, "onset_of_direct_absorption_at_10_per_μm_eV": 4.05, "direct_absorption_at_589_nm_per_μm": 0, "efficiency_of_an_ideal_solar_cell_0.5_μm_thick_by_direct_absorption_percent": 2.1}, "ground_state": {"method": "r²SCAN+rVV10", "program": "dft", "energy_above_hull_meV_per_atom": 22, "magnetic_order": "ferromagnetic", "kind_of_order_is_decided_in_this_method": false}, "notes_on_the_results": {"notes": ["Every transition is moved up by 1.75 eV, which makes the least direct gap 3.00 eV, as in HSE06. That is also its band gap.", "The transition across r²SCAN+rVV10's least direct gap, at Γ, is forbidden or nearly so: its Kane energy 2|p|²/m is under 0.01 eV. No transition at that point up to 3.0 eV higher has a mean Kane energy of 1 eV.", "The polarisations' onsets lie close together: their spread, from where one reaches 1 per μm to where all do, is 0.05 eV.", "Up to 10 eV, the mean ε₂, smoothed by 0.1 eV, has 5 peaks, of which the lowest in energy and the most prominent are 0.19 at 3.3 eV, 1.2 at 4.2 eV, 3.6 at 6.4 eV and 3.3 at 8.0 eV.", "Sunlight (AM1.5G) offers 1.9 mA/cm² above the band gap of 3.00 eV, of which a film 500 nm thick on a mirror, with no reflection at its front, absorbs 0.9. With only the radiative loss of a perfect absorber with that gap, a film's efficiency would be 2.1%. That is as uncertain as the absorption near the edge.", "The shift exceeds the gap that it corrects, so the strength of the absorption near the edge is uncertain. Where that absorption is strong, the index is uncertain too, even at long wavelengths. In a magnet one shift for all transitions is crude, and those within an ion's own shell, which colour many such crystals, are missing. Local fields would lower the index and the absorption most for light polarised perpendicular to its layers. In our tests on four layered semiconductors, that index less the one within the layers was 0.2 to 0.6 too high, so a large birefringence may be half the real one, and a small one many times too small or of the wrong sign. With Np, spin–orbit coupling could lower the edge by anything from almost nothing to about 1.2 eV, and no value from this spectrum is corrected for that. If p, d or f levels of Np form a band edge, spin–orbit coupling mixes them, which can brighten a weak or forbidden transition, though not one that parity forbids. r²SCAN+rVV10 misplaces the f levels of Np, so the transitions from or to them are unreliable.", "The remaining notes are on the crystal's structure and ground state.", "The crystal lies 22 meV per atom above another structure of this formula, one built by analogy with a form of Li₂UBr₆, in space group P-31c.", "The magnetic order is undecided, since the lowest states are too close to rank with confidence.", "The gap depends on the order: in r²SCAN+rVV10 and on the same k-points, another state, with opposed spins and no net moment, has a gap that is 0.10 eV wider."]}, "run_times": {"this_property": ["HSE06 single point with band energies, 2 runs (9 atoms, 36 k-points, bands at 4 k-points, spin-polarised): 1.8 to 2.0 min each on 16 vCPUs.", "PBEsol+U single point, 2 runs (9 atoms, 12 k-points, spin-polarised): 5 to 31 s each on 4 vCPUs.", "PBEsol+U search for the lowest filling of the orbitals (9 atoms, 12 k-points, spin-polarised, light settings): 43 s on 4 vCPUs (AMD EPYC).", "r²SCAN+rVV10 single point with independent-particle optics, 2 runs (9 atoms, 192 k-points, spin-polarised): 28 s (1 k-point for the optics, 27 empty bands) and 85 s (58 empty bands, k·p interpolation between the k-points) on 16 vCPUs (AMD EPYC).", "Together these used 96 vCPU-minutes."]}}